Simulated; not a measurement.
{"material": "amorphous Nb₂O₅", "defect": "Ru in place of Nb", "method": "These results are calculated by density functional theory, in the hybrid HSE06 unless a key names another functional. The film is modelled by 6 periodic cells, with no surface, which were chosen from 8 for a low energy and a wide gap. First the learned potential PET-MAD-S 1.6 quenched them from the melt at about 60 K/ps, with springs to keep hot anions from pairing. r²SCAN then aged each by keeping whichever of over 100 local disturbances lowered it, and r²SCAN+rVV10 relaxed it to zero stress. Plain r²SCAN then relaxed its atoms once more. Each site is a random Nb atom of a cell. The film only relaxes about the defect, and isn't melted or annealed with it, so an impurity that was there during growth may be bonded otherwise. Our plane-wave PAW DFT code relaxed each charge at fixed volume and spin, first in r²SCAN (500 eV) from distorted starts and from the neighbouring charges' structures, and then in HSE06 (450 eV) from the best of those, at Γ. Spin–orbit coupling and zero-point motion are left out. Charged cells have Kumagai and Oba's correction, and vertical levels that of Gake et al., both in our own code, with the film's dielectric constants from perturbation theory in r²SCAN, at Γ in one to three of its cells.", "known_error": "In our tests, mostly on vacancies, H and main-group guests in oxides and nitrides, a site's thermodynamic level in HSE06 moved by 0.05 eV in VASP at the same structures (root mean square), by 0.2 in a cell four times as large, and by 0.2 with 60% more starts, which moved a mean of six sites by 0.1. Most hardly moved, and a few by 1 eV or more. Those starts moved HSE06's vertical levels by 0.4 eV, and formation energies in both HSE06 and r²SCAN by 0.2, apart from two sites in Si₃N₄. Where we compared them, HSE06's gaps of such cells lay from about 1.5 eV under measured ones (SiO₂ and AlN) to about 1 over (Nb₂O₅), so whether a level near an edge is in a real film's gap isn't settled.", "check_against_measurements": "In HSE06, eleven vertical levels in amorphous oxides were 0.9 eV from measured absorption, photoemission and detrapping energies (root mean square), which misses our bar of 0.6, though an absorption also has the attraction that these leave out. The error in a change was 1.2 eV, against 2.1 for predicting none. HSE06's thermodynamic levels in two silicate glasses failed against redox potentials in melts: under 80% of pairs were in order, and changes were worse than predicting none. A melt compensates each charge and these cells don't, and the errors follow the defect's charge, by about 1 eV for each unit.", "warnings": ["Some of these results are doubtful; see the notes after them."], "definitions": "A level is the Fermi level at which two relaxed charges are equal in energy, whatever barrier lies between them. A vertical level keeps the atoms of its first charge, and has no attraction between electron and hole. Each method's edges are its own highest filled and lowest empty levels of the same cell with nothing added. They can be tail states, and they and the film's own traps can lie on the miscoordinated atoms that a fast quench leaves. U is the level at which a charge gains an electron less that at which it loses one. It is given only at sites where every carrier is on or beside the defect, and the spin on the Ru changes in both steps with no bond between anions made or broken, so its mean needn't be the difference of the mean levels. A carrier counts as spread if under about half of it lies in a sphere of 15 atoms' volume. So small a cell can't hold a shallow, hydrogen-like state. A state with no unpaired electron is spin-restricted. Each method has its own state of each charge, which is the lowest that it found, except that one with a spread carrier has to be 0.7 eV lower to count, and one with a carrier trapped elsewhere 0.5 eV. Charges that weren't tried can be lower, as the film itself can trap further carriers. A bond is any contact within 0.45 Å of the covalent radii's sum that no third atom bridges at over 80°. Formation energies have the Fermi level at the method's own valence edge, and exchange atoms with hcp Ru and bcc Nb. They leave out what the glass itself gained, where undoing the defect shows a gain. If the Ru held all the change, its formal valence would be the charge plus 5. An atom's spin or share is that in its Voronoi cell.", "charges_tried": ["+1", "0", "−1", "−2", "−3"], "site": "3 of 6", "place_angstrom": [9.47, 6.59, 7.51], "bonds_of_the_Nb_that_was_there_in_r2scan": "O at 1.85, O at 1.88, O at 1.98, O at 1.98, O at 2.10, O at 2.21 Å", "the_host_cells_atoms_by_number_of_bonds_in_r2scan": {"Nb": {"5": 15, "6": 15}, "O": {"1": 1, "2": 58, "3": 16}}, "structure_before_relaxing_made_from_the_r2scan_host": {"lattice_angstrom": [[11.75, 0.633, -0.668], [0.645, 11.845, -0.125], [-0.666, -0.126, 11.288]], "positions_angstrom": {"Nb1": [1.03, 0.92, 2.02], "Nb2": [6.25, 6.37, 5.54], "Nb3": [0.09, 5.66, 10.86], "Nb4": [8.67, 11.7, 2.58], "Nb5": [3.38, 1.25, 7.48], "Nb6": [7.67, 9.99, 5.07], "Nb7": [6.0, 10.78, 8.37], "Nb8": [1.45, 8.86, 9.73], "Nb9": [4.15, 7.57, 7.63], "Nb10": [0.58, 3.43, 3.97], "Nb11": [4.41, 10.89, 3.3], "Nb12": [10.33, 3.9, 0.17], "Nb13": [7.87, 1.0, 9.8], "Nb14": [3.02, 8.23, 1.45], "Nb15": [5.35, 5.57, 0.38], "Nb16": [8.55, 8.78, 1.17], "Nb17": [7.04, 7.08, 9.2], "Nb18": [11.42, 10.81, 0.43], "Nb19": [7.35, 1.25, 6.17], "Nb20": [3.65, 2.7, 1.83], "Nb21": [4.13, 3.24, 5.2], "Nb22": [2.99, 4.23, 8.83], "Nb23": [11.64, 7.61, 2.38], "Nb24": [9.48, 4.25, 5.51], "Nb25": [8.15, 5.89, 2.36], "Nb26": [5.71, 0.15, 0.56], "Nb27": [2.42, 10.56, 6.39], "Nb28": [11.21, 9.23, 5.81], "Nb29": [0.96, 0.78, 9.57], "O30": [3.59, 1.39, 5.61], "O31": [8.13, 5.75, 6.13], "O32": [9.82, 11.8, 10.52], "O33": [11.18, 2.21, 0.68], "O34": [1.4, 8.02, 2.43], "O35": [2.39, 2.18, 9.06], "O36": [2.99, 0.69, 2.69], "O37": [10.12, 4.75, 7.2], "O38": [0.55, 10.19, 6.32], "O39": [8.37, 9.8, 3.23], "O40": [4.38, 6.92, 1.26], "O41": [5.96, 10.76, 4.26], "O42": [0.61, 1.54, 3.81], "O43": [8.98, 5.08, 0.81], "O44": [5.41, 10.92, 1.61], "O45": [3.13, 9.54, 0.25], "O46": [1.53, 0.48, 7.44], "O47": [7.92, 1.45, 7.94], "O48": [4.5, 1.59, 0.55], "O49": [10.93, 4.51, 10.37], "O50": [11.27, 4.06, 4.86], "O51": [7.1, 8.36, 5.47], "O52": [9.52, 9.92, 5.86], "O53": [7.16, 11.25, 6.5], "O54": [5.01, 0.95, 8.31], "O55": [6.58, 4.9, 1.52], "O56": [6.75, 6.25, 3.79], "O57": [10.7, 7.01, 9.0], "O58": [3.63, 3.28, 7.21], "O59": [3.09, 8.11, 9.21], "O60": [2.89, 8.8, 6.75], "O61": [5.62, 6.55, 10.44], "O62": [-0.64, 1.27, 9.3], "O63": [8.01, 10.63, 0.9], "O64": [1.81, 2.95, 2.11], "O65": [8.24, 7.96, 7.9], "O66": [11.47, 8.71, 4.04], "O67": [10.56, 7.38, 6.26], "O68": [1.22, 10.91, 1.94], "O69": [9.6, 7.29, 2.31], "O70": [5.97, 2.27, 5.8], "O71": [6.38, 1.14, 10.79], "O72": [8.73, 2.6, 5.62], "O73": [1.8, 1.0, 0.18], "O74": [5.57, 8.88, 8.31], "O75": [5.22, 10.97, 10.11], "O76": [4.25, 11.04, 7.22], "O77": [11.06, 4.28, 2.01], "O78": [1.36, 7.1, 11.11], "O79": [8.55, 2.7, 10.36], "O80": [10.53, 9.32, 1.21], "O81": [6.77, 1.03, 2.1], "O82": [4.68, 2.9, 3.36], "O83": [1.67, 10.66, 9.24], "O84": [4.66, 7.4, 5.75], "O85": [0.39, 8.4, 8.26], "O86": [2.94, 10.87, 4.67], "O87": [5.23, 4.76, 5.5], "O88": [3.89, 9.15, 2.89], "O89": [11.77, 6.78, 0.6], "O90": [7.25, 7.58, 1.66], "O91": [7.82, 8.21, 10.68], "O92": [10.33, 11.96, 1.94], "O93": [0.59, 5.56, 3.88], "O94": [3.26, 5.87, 7.88], "O95": [4.34, 4.32, 10.01], "O96": [5.9, 6.48, 7.7], "O97": [8.22, 5.74, 9.12], "O98": [8.58, 12.06, 4.48], "O99": [3.9, 4.32, 1.0], "O100": [2.45, 3.8, 4.68], "O101": [8.96, 4.92, 3.73], "O102": [1.45, 4.71, 9.76], "O103": [7.69, 11.03, 9.02], "O104": [-0.15, 9.23, 11.01], "Ru105": [9.47, 6.59, 7.51]}}, "gap_in_hse06_ev": 4.45, "gap_in_r2scan_ev": 3.34, "levels": [{"charges": "+1/0", "above_valence_edge_in_hse06_ev": 1.57, "below_conduction_edge_in_hse06_ev": 2.87, "above_valence_edge_in_r2scan_ev": 1.07}, {"charges": "0/−1", "above_valence_edge_in_hse06_ev": 2.41, "below_conduction_edge_in_hse06_ev": 2.04, "above_valence_edge_in_r2scan_ev": 1.95}, {"charges": "−1/−2", "above_valence_edge_in_hse06_ev": 3.17, "below_conduction_edge_in_hse06_ev": 1.28, "above_valence_edge_in_r2scan_ev": 2.53}, {"charges": "−2/−3", "above_valence_edge_in_hse06_ev": 3.56, "below_conduction_edge_in_hse06_ev": 0.89, "above_valence_edge_in_r2scan_ev": 2.69}], "vertical_levels": [{"from_charge": "+1", "to_charge": "0", "above_valence_edge_in_hse06_ev": 2.99, "below_conduction_edge_in_hse06_ev": 1.45}, {"from_charge": "0", "to_charge": "+1", "above_valence_edge_in_hse06_ev": 0.37, "below_conduction_edge_in_hse06_ev": 4.07}, {"from_charge": "0", "to_charge": "−1", "above_valence_edge_in_hse06_ev": 3.37, "below_conduction_edge_in_hse06_ev": 1.08}, {"from_charge": "−1", "to_charge": "0", "above_valence_edge_in_hse06_ev": 1.55, "below_conduction_edge_in_hse06_ev": 2.9}, {"from_charge": "−1", "to_charge": "−2", "above_valence_edge_in_hse06_ev": 4.11, "below_conduction_edge_in_hse06_ev": 0.34}, {"from_charge": "−2", "to_charge": "−1", "above_valence_edge_in_hse06_ev": 2.21, "below_conduction_edge_in_hse06_ev": 2.24}, {"from_charge": "−2", "to_charge": "−3", "above_valence_edge_in_hse06_ev": 4.57, "below_conduction_edge_in_hse06_ev": -0.12, "notes_on_hse06": ["Here it lies within the conduction band."]}, {"from_charge": "−3", "to_charge": "−2", "above_valence_edge_in_hse06_ev": 2.6, "below_conduction_edge_in_hse06_ev": 1.85}], "u_by_charge_in_hse06_ev": {"0": 0.84, "−1": 0.76, "−2": 0.39}, "states_in_hse06": [{"charge": "+1", "unpaired_electrons": 2, "carriers": "on or beside the defect", "lowest_of_the_charges_tried_at_fermi_levels": "below 1.57 eV", "formation_energy_in_r2scan_ev": 5.72, "correction_included_in_hse06_ev": 0.02, "bonds_of_the_added_Ru": "O at 1.72, O at 1.77, O at 1.84, O at 1.95, O at 2.00, O at 2.23 Å", "atoms_with_most_spin": [{"atom": "Ru105", "spin": 1.14}, {"atom": "O67", "spin": 0.33, "from_the_added_atom_angstrom": 1.7, "bonds": "Ru at 1.72, Nb at 2.23 Å"}, {"atom": "O65", "spin": 0.28, "from_the_added_atom_angstrom": 1.8, "bonds": "Ru at 1.77, Nb at 2.09 Å"}], "other_minima": [{"uncorrected_energy_over_this_in_hse06_ev": 0.49, "unpaired_electrons": 0}], "unpaired_electrons_tried_in_either_method": [0, 2], "starts": {"HSE06": 2, "r²SCAN": 8}, "largest_force_ev_per_angstrom": 0.033, "relaxed_positions_of_atoms_that_moved_over_0.15_angstrom": {"Nb17": [7.04, 6.92, 9.27], "O61": [5.71, 6.36, 10.48], "O65": [8.34, 7.86, 7.93], "O66": [11.54, 8.59, 4.11]}}, {"charge": "0", "unpaired_electrons": 3, "carriers": "on or beside the defect", "lowest_of_the_charges_tried_at_fermi_levels": "above 1.57 eV and below 2.41 eV", "formation_energy_in_r2scan_ev": 6.79, "bonds_of_the_added_Ru": "O at 1.84, O at 1.85, O at 1.95, O at 1.95, O at 1.98, O at 2.05 Å", "atoms_with_most_spin": [{"atom": "Ru105", "spin": 1.93}, {"atom": "O65", "spin": 0.35, "from_the_added_atom_angstrom": 1.9, "bonds": "Ru at 1.85, Nb at 1.99 Å"}, {"atom": "O67", "spin": 0.29, "from_the_added_atom_angstrom": 1.8, "bonds": "Ru at 1.84, Nb at 1.98 Å"}, {"atom": "O37", "spin": 0.11, "from_the_added_atom_angstrom": 2.0, "bonds": "Nb at 1.84, Ru at 1.95 Å"}], "other_minima": [{"uncorrected_energy_over_this_in_hse06_ev": 0.45, "unpaired_electrons": 1}], "unpaired_electrons_tried_in_either_method": [1, 3], "starts": {"HSE06": 2, "r²SCAN": 10}, "largest_force_ev_per_angstrom": 0.022}, {"charge": "−1", "unpaired_electrons": 2, "carriers": "on or beside the defect", "lowest_of_the_charges_tried_at_fermi_levels": "above 2.41 eV and below 3.17 eV", "formation_energy_in_r2scan_ev": 8.74, "correction_included_in_hse06_ev": 0.05, "bonds_of_the_added_Ru": "O at 1.88, O at 1.93, O at 1.96, O at 1.97, O at 2.05, O at 2.07 Å", "atoms_with_most_spin": [{"atom": "Ru105", "spin": 1.43}, {"atom": "O65", "spin": 0.26, "from_the_added_atom_angstrom": 1.9, "bonds": "Ru at 1.88, Nb at 1.92 Å"}, {"atom": "O37", "spin": 0.14, "from_the_added_atom_angstrom": 1.9, "bonds": "Nb at 1.85, Ru at 1.93 Å"}], "other_minima": [{"uncorrected_energy_over_this_in_hse06_ev": 1.01, "unpaired_electrons": 4}], "unpaired_electrons_tried_in_either_method": [0, 2, 4], "starts": {"HSE06": 2, "r²SCAN": 12}, "largest_force_ev_per_angstrom": 0.023, "relaxed_positions_of_atoms_that_moved_over_0.15_angstrom": {"Nb28": [11.12, 9.02, 5.81], "O38": [0.6, 10.05, 6.27], "Ru105": [9.36, 6.48, 7.59]}}, {"charge": "−2", "unpaired_electrons": 1, "carriers": "on or beside the defect", "lowest_of_the_charges_tried_at_fermi_levels": "above 3.17 eV and below 3.56 eV", "formation_energy_in_r2scan_ev": 11.27, "correction_included_in_hse06_ev": 0.17, "bonds_of_the_added_Ru": "O at 1.97, O at 1.97, O at 2.00, O at 2.02, O at 2.06, O at 2.09 Å", "atoms_with_most_spin": [{"atom": "Ru105", "spin": 0.8}], "other_minima": [{"uncorrected_energy_over_this_in_hse06_ev": 0.27, "unpaired_electrons": 1}], "unpaired_electrons_tried_in_either_method": [1, 3, 5], "starts": {"HSE06": 2, "r²SCAN": 13}, "largest_force_ev_per_angstrom": 0.026, "relaxed_positions_of_atoms_that_moved_over_0.15_angstrom": {"Nb17": [7.23, 7.02, 9.14], "Nb28": [11.1, 8.98, 5.83], "O65": [8.28, 8.09, 8.03], "O97": [8.23, 5.55, 9.19], "Ru105": [9.3, 6.46, 7.64]}}, {"charge": "−3", "unpaired_electrons": 0, "carriers": "on or beside the defect", "lowest_of_the_charges_tried_at_fermi_levels": "above 3.56 eV", "formation_energy_in_r2scan_ev": 13.95, "correction_included_in_hse06_ev": 0.31, "bonds_of_the_added_Ru": "O at 1.99, O at 2.05, O at 2.07, O at 2.07, O at 2.07, O at 2.12 Å", "other_minima": [{"uncorrected_energy_over_this_in_hse06_ev": 0.71, "unpaired_electrons": 2, "carriers": "some trapped elsewhere in the film"}], "unpaired_electrons_tried_in_either_method": [0, 2, 4], "starts": {"HSE06": 2, "r²SCAN": 13}, "largest_force_ev_per_angstrom": 0.023, "relaxed_positions_of_atoms_that_moved_over_0.15_angstrom": {"Nb17": [7.21, 7.1, 9.11], "Nb19": [7.75, 1.78, 6.05], "Nb24": [9.78, 4.92, 5.74], "Nb27": [2.29, 10.47, 6.46], "Nb28": [11.08, 8.83, 5.81], "O30": [3.73, 1.34, 5.66], "O31": [7.99, 5.78, 6.19], "O37": [10.52, 4.8, 7.35], "O38": [0.56, 9.92, 6.26], "O50": [11.45, 4.34, 4.82], "O51": [7.07, 8.27, 5.35], "O52": [9.5, 9.74, 5.85], "O53": [6.94, 10.83, 6.62], "O64": [1.89, 2.88, 1.99], "O65": [8.22, 8.14, 8.03], "O66": [11.49, 8.56, 4.03], "O67": [10.45, 7.05, 5.96], "O70": [6.13, 2.41, 5.8], "O72": [8.91, 3.14, 5.65], "O73": [1.77, 0.84, 0.1], "O76": [4.19, 11.03, 7.38], "O83": [1.63, 10.55, 9.05], "O85": [0.34, 8.2, 8.22], "O90": [7.29, 7.7, 1.83], "O93": [0.78, 5.58, 3.69], "O98": [8.65, 12.21, 4.64], "O101": [9.12, 5.23, 3.71], "O104": [-0.16, 9.37, 10.96], "Ru105": [9.31, 6.45, 7.64]}}], "notes_on_the_results": {"warnings": ["A later check found that this learned potential's quench tends to leave Nb₂O₅ too open. We haven't tested how that affects the defects."]}}